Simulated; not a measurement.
{"formula": "Te2SeO7", "space_group": "Pmn2_1", "property": "point defect", "of": {"defect": "Mn on Te's site"}, "method": {"name": "DD-RSH-CAM supercell at one k-point, with the atoms held where r²SCAN+rVV10 left them after a search in PBEsol, and corrected for its size", "program": "VASP 6.6.1, with our DFT code for the band gap and the permittivities, and pydefect 0.10.1 for the correction", "known_error": "Only four levels of V to Ni in semiconductors were checked, which were 0.5 eV from measured ones on average and up to 1.2."}, "notes": ["Charges from +3 to −3 were calculated, in a supercell of 80 atoms whose images lie 11.3 Å apart. There, at one mean-value k-point, away from Γ, VASP relaxed 40 defect structures with PBEsol, and then, with r²SCAN+rVV10, the best at each charge that the defect held. A relaxation stops, often at its first step in the second functional, once it is predicted to gain under 4 meV more in the first or 8 meV in the second, and that gain is counted. One that runs out of steps may have up to 50 meV left. The size correction (after Kumagai and Oba) uses a static permittivity of 12.2 to 15.3 by axis.", "Only the nearest neighbours are listed, so longer bonds may be left out.", "The remaining notes are on the crystal's structure and ground state.", "The gap in r²SCAN+rVV10 is typically 20 to 30% too narrow, by our tests."], "caution": "Some of these results are doubtful; see the notes after them.", "structure": {"cell": {"a": 8.577, "b": 7.371, "c": 4.768}, "sites": [["Te", "4b", 0.2062, 0.1709, 0], ["Se", "2a", 0, 0.4595, 0.4315], ["O", "2a", 0, 0.103, 0.1293], ["O", "2a", 0, 0.3027, 0.6792], ["O", "2a", 0, 0.6649, 0.5561], ["O", "4b", 0.1588, 0.431, 0.2363], ["O", "4b", 0.2147, 0.9165, 0.8469]], "relaxed_in": "r²SCAN+rVV10", "starting_structure": "a calculated one from the Open Quantum Materials Database"}, "values": {"host_band_gap_eV": 5.86, "stable_charges": [1, 0, -1, -2, -3], "transition_levels": [{"charges": "+1/0", "above_valence_band_eV": 0.96, "below_conduction_band_eV": 4.9}, {"charges": "0/-1", "above_valence_band_eV": 1.13, "below_conduction_band_eV": 4.74}, {"charges": "-1/-2", "above_valence_band_eV": 5.67, "below_conduction_band_eV": 0.19}, {"charges": "-2/-3", "above_valence_band_eV": 5.7, "below_conduction_band_eV": 0.16}]}, "ground_state": {"method": "r²SCAN+rVV10", "program": "our DFT code", "energy_above_hull_meV_per_atom": 37, "magnetic_order": "none"}, "notes_on_the_results": {"notes": ["VASP then ran DD-RSH-CAM on eight of the defect's structures and on the perfect cell, with the atoms held. Those are the states that were stable in r²SCAN or might become so, with any other spin that lay lowest in PBEsol but that neither of the two could hold, and the hybrid hasn't tested any other charge. The valence-band top is the perfect cell's highest level, moved by r²SCAN's step from its k-point to the true top, and the gap of 5.9 eV is DD-RSH-CAM's by our DFT code. These values leave out spin–orbit coupling, which narrows the ground state's gap by 0.04 eV. DD-RSH-CAM's share of exact exchange falls from 100% at short range to 25% at long range, which is the inverse of the crystal's electronic permittivity, and is half way between at 0.4 Å.", "As the Fermi level rises through the gap, the defect's charge goes from +1 to 0, then −1, then −2, then −3. (+1/0) lies 0.96 eV above the valence-band top and 4.90 eV below the conduction-band bottom. (0/−1) lies 1.13 eV above the valence-band top and 4.74 eV below the conduction-band bottom. (−1/−2) lies 5.67 eV above the valence-band top and 0.19 eV below the conduction-band bottom. (−2/−3) lies 5.70 eV above the valence-band top and 0.16 eV below the conduction-band bottom.", "Counting from the valence-band top, the study from r²SCAN+rVV10's energies, in HSE06's gap of 4.5 eV, has (0/−1) at 1.95 eV; (−1/−2) at 2.43 eV; (−2/−3) at 3.23 eV. That puts (0/−1) 2.60 eV, (−1/−2) 2.12 eV and (−2/−3) 1.32 eV below HSE06's conduction-band bottom.", "At a charge of +1, with two unpaired electrons and 69% of the atoms' spin on one Mn, it has 6 O at 1.81 to 2.03 Å, where Te had 4 O at 1.90 to 2.26 Å, and one O atom has moved 1.1 Å towards the defect's site. At a charge of 0, with three unpaired electrons and 85% of the atoms' spin on one Mn, it has 6 O at 1.79 to 2.09 Å, where Te had 4 O at 1.90 to 2.26 Å, and one O atom has moved 1.0 Å towards the defect's site. At a charge of −1, with four unpaired electrons and 95% of the atoms' spin on one Mn, it has 5 O at 1.88 to 2.05 Å, where Te had 4 O at 1.90 to 2.26 Å, and lies 0.3 Å off the site, and one O atom has moved 0.8 Å towards the defect's site. At a charge of −2, with three unpaired electrons and 83% of the atoms' spin on one Mn, it has 6 O at 1.82 to 2.13 Å, where Te had 4 O at 1.90 to 2.26 Å, and lies 0.4 Å off the site, and 2 O atoms have moved 1.0 to 1.1 Å towards the defect's site. At a charge of −3, with two unpaired electrons and 72% of the atoms' spin on one Mn, it has 5 O at 1.60 to 1.99 Å, where Te had 4 O at 1.90 to 2.26 Å, and lies 0.8 Å off the site, and 2 O atoms have moved 1.3 to 1.5 Å off their sites.", "At a charge of −3, DD-RSH-CAM leaves a force of 4.4 eV/Å, net of any in the perfect cell, on an atom, so that state might gain up to some tenths of an eV by relaxing.", "Where Mn has a partly filled d or f shell, its levels are less sure, since its structures and spins come from semilocal functionals, and a hybrid too can misplace such a shell. At a charge of +1 a state with four unpaired electrons lay lowest in PBEsol, but had some of its charge in a band. So the one that was kept, with two unpaired electrons, may be an excited state, and that charge more stable than it seems. That near the conduction-band bottom, and at so high a charge, (−1/−2) and (−2/−3) may not lie in the gap at all, given the error of the correction for the cell's size.", "These further numbers aren't settled. Another state at a charge of +1 isn't counted, since a carrier is held only weakly or loosely, and a distortion that wasn't calculated might trap it. If it is counted, then by DD-RSH-CAM's own states, at +3, +2, +1, 0, −1, −2 and −3, the uncounted state at a charge of +1 misses being stable by 0.39 eV. The energy of so spread a hole depends on the cell. At its one k-point, the perfect crystal's highest filled level lies 0.16 eV below the valence-band top, and the hole gains up to 0.42 eV by exchange with itself.", "The charges 0 and −2 are stable by 0.08 eV at most, which is within this method's error, so they may not all be stable. In the study in r²SCAN, the last hole at a charge of +1 is bound hardly more deeply, if at all, than one that traps itself in the perfect crystal, which gains 0.43 eV with its self-interaction avoided. So it may belong or pass to the host, and that charge may not be stable. In the study in r²SCAN, the last electron at a charge of −3 is bound hardly more deeply, if at all, than one that traps itself in the perfect crystal, which gains 1.56 eV with its self-interaction avoided. So it may belong or pass to the host, and that charge may not be stable. In our tests on nine oxides of Zn, Cd or main-group metals, DD-RSH-CAM's gap was always wider than the measured one, by 0.7 eV on average. So this gap may be too wide, and levels may lie nearer one edge or both than is given."]}, "run_times": {"this_property": ["Our DFT code, r²SCAN DFPT permittivity and Born charges with their ground state (20 atoms, 45 k-points, further k-points of its own for the field's response): 19 s on 16 vCPUs (AMD EPYC).", "Our DFT code, RPA@r²SCAN dielectric matrix at one q-point with its ground state (20 atoms, 2 k-points, 1,257 empty bands, 150 eV screening cutoff): 36 s on 16 vCPUs (AMD EPYC).", "Our DFT code, DD-RSH-CAM single point (20 atoms, 24 k-points): 78 s on 16 vCPUs (AMD EPYC).", "Our DFT code, DD-RSH-CAM's screened stand-in single point with band energies (20 atoms, 24 k-points, bands at 4 k-points): 1.9 min on 16 vCPUs (AMD EPYC).", "Our DFT code, r²SCAN single point, 2 runs (20 atoms): 11 s (45 k-points) and 34 s (144 k-points) on 4 vCPUs (Intel Xeon).", "Our DFT code, r²SCAN single point with band energies, 2 runs (20 atoms, 45 k-points): 14 s (bands at 47 k-points) and 17 s (bands at 64 k-points) on 16 vCPUs (AMD EPYC).", "Our DFT code, r²SCAN single point with band energies, 2 runs (20 atoms): 16 s (72 k-points, bands at 4 k-points) and 23 s (45 k-points, bands at 10 k-points) on 4 vCPUs (AMD EPYC).", "Our DFT code, HSE06 single point with band energies (20 atoms, 24 k-points, bands at 4 k-points): 1.8 min on 16 vCPUs (AMD EPYC).", "Our DFT code, r²SCAN DFPT Γ-point phonons, permittivity and Born charges with their ground state (20 atoms, 45 k-points, further k-points of its own for the field's response): 56 s on 16 vCPUs (AMD EPYC).", "pydefect, finite-size charge corrections, 49 runs: 2 to 3 s each on 4 vCPUs, summing to 2.0 min.", "Its runs, timed or not, include those on the perfect crystal, and the semilocal search for the defect's structures."]}}